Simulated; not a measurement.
{"formula": "Sr3Si2P4", "space_group": "C2/c", "property": "Seebeck coefficient against doping and temperature", "of": {"carriers": "holes"}, "method": {"name": "Boltzmann equation at a constant relaxation time, on HSE06's bands with spin–orbit coupling, as our own script fitted them to its levels and r²SCAN's", "program": "The DFT code and BoltzTraP2 26.3.1", "known_error": "In our only tests with gaps over 1 eV in r²SCAN, on three oxides and TiCoSb, whose gaps reach 2.2 eV, it fell short of all 14 measured coefficients, typically by a third. Our checks add no k-points between the lines that a note describes, so a value can occasionally be off by several times what they show, above all where many bands cross near an edge, as in a supercell."}, "notes": ["Each mass is that of one parabolic band with as many holes and the same conductivity or Seebeck coefficient.", "The values without an axis are for grains of all orientations side by side. In so low a symmetry the axes are the conductivity's principal ones, which are found anew at each doping and temperature.", "While one sign of carrier conducts, the coefficient depends on how the relaxation time changes with energy, and not on its length. The second set of values has scattering in proportion to the density of states, which in doped crystals missed measurements by more, nearly always falling short, and sometimes had the wrong sign.", "The highest power factor is sought among the dopings of 10¹⁷ to 10²¹ per cm³ that give the coefficient the carriers' own sign, and leave the Fermi level within 0.5 eV of the gap.", "Doping only moves the Fermi level in the static crystal's bands, which is crude at 10²¹ per cm³. Phonon drag and polarons are left out, and whether the crystal can be so doped or so heated isn't calculated.", "The remaining notes are on the crystal's structure and ground state.", "The gap in r²SCAN+rVV10 is typically 20 to 30% too narrow, by our tests."], "structure": {"cell": {"a": 9.009, "b": 16.35, "c": 7.184, "beta": 122.34}, "sites": [["Sr", "4e", 0, 0.0575, 0.25], ["Sr", "4e", 0, 0.5646, 0.25], ["Sr", "4e", 0, 0.8118, 0.25], ["Si", "8f", 0.1542, 0.32, 0.3462], ["P", "8f", 0.2451, 0.4307, 0.2546], ["P", "8f", 0.2467, 0.1973, 0.2867]], "relaxed_in": "r²SCAN+rVV10", "starting_structure": "a guess, made by putting other elements into another crystal's structure, and relaxing or resizing it with learned potentials"}, "values": {"net_doping_per_cm3": [1e+18, 1e+19, 1e+20, 1e+21], "seebeck_coefficient_microvolt_per_K": {"300 K": [596, 398, 205, 45], "600 K": [668, 470, 273, 93], "900 K": [712, 515, 317, 132]}, "seebeck_coefficient_with_scattering_by_density_of_states_microvolt_per_K": {"300 K": [559, 362, 176, 18], "600 K": [633, 435, 239, 49], "900 K": [668, 473, 275, 82]}, "seebeck_coefficient_by_axis_microvolt_per_K": {"best conducting": {"300 K": [595, 397, 204, 45], "600 K": [665, 467, 270, 84], "900 K": [703, 505, 307, 115]}, "second": {"300 K": [601, 404, 210, 46], "600 K": [677, 479, 283, 114], "900 K": [736, 538, 342, 167]}, "third": {"300 K": [594, 396, 204, 45], "600 K": [667, 469, 272, 94], "900 K": [712, 515, 318, 135]}}, "conductivity_over_relaxation_time_1e18_per_ohm_m_s": {"300 K": [0.021, 0.21, 2.1, 17], "600 K": [0.018, 0.18, 1.8, 14], "900 K": [0.015, 0.15, 1.5, 13]}, "conductivity_over_relaxation_time_by_axis_1e18_per_ohm_m_s": {"best conducting": {"300 K": [0.037, 0.37, 3.6, 29], "600 K": [0.032, 0.32, 3.1, 25], "900 K": [0.026, 0.26, 2.6, 20]}, "second": {"300 K": [0.013, 0.13, 1.3, 11], "600 K": [0.012, 0.12, 1.2, 9.9], "900 K": [0.011, 0.11, 1.1, 9.6]}, "third": {"300 K": [0.013, 0.13, 1.2, 9.8], "600 K": [0.011, 0.11, 1.1, 8.6], "900 K": [0.0092, 0.092, 0.9, 7.5]}}, "undoped_seebeck_coefficient_microvolt_per_K": {"900 K": -580}, "undoped_seebeck_coefficient_with_scattering_by_density_of_states_microvolt_per_K": {"900 K": -835}, "undoped_seebeck_coefficient_by_axis_microvolt_per_K": {"best conducting": {"900 K": -819}, "second": {"900 K": -412}, "third": {"900 K": -223}}, "undoped_conductivity_over_relaxation_time_1e18_per_ohm_m_s": {"900 K": 0.00064}, "undoped_conductivity_over_relaxation_time_by_axis_1e18_per_ohm_m_s": {"best conducting": {"900 K": 0.0009}, "second": {"900 K": 0.00076}, "third": {"900 K": 0.00025}}, "undoped_carriers_of_each_sign_per_cm3": {"900 K": 8500000000000000.0}, "fermi_level_below_the_valence_band_top_eV": {"300 K": [-0.12, -0.06, 0.01, 0.15], "600 K": [-0.29, -0.17, -0.04, 0.14], "900 K": [-0.48, -0.3, -0.12, 0.11]}, "conductivity_mass_in_electron_masses": {"300 K": [1.3, 1.3, 1.4, 1.7], "600 K": [1.5, 1.5, 1.6, 1.9], "900 K": [1.8, 1.8, 1.9, 2.3]}, "seebeck_mass_in_electron_masses": {"300 K": [2.2, 2.2, 2.2, 1.5], "600 K": [1.9, 1.9, 1.9, 1.6], "900 K": [1.8, 1.8, 1.8, 1.7]}, "highest_power_factor_over_relaxation_time_1e10_W_per_m_K2_s": {"300 K": 9.2, "600 K": 17, "900 K": 24}, "doping_at_that_power_factor_per_cm3": {"300 K": 2e+20, "600 K": 3e+20, "900 K": 6e+20}, "seebeck_coefficient_at_that_power_factor_microvolt_per_K": {"300 K": 160, "600 K": 174, "900 K": 175}, "gap_of_these_bands_eV": 1.56}, "ground_state": {"method": "r²SCAN+rVV10", "program": "dft", "energy_above_hull_meV_per_atom": 0, "magnetic_order": "none"}, "notes_on_the_results": {"notes": ["The bands are r²SCAN's, corrected by a fit to HSE06's own levels at 36 k-points. Near the edges the fit misses a point that is left out of it by about 2 meV, on average.", "The bands have a gap of 1.56 eV, against a gap of 1.19 eV in r²SCAN with spin–orbit coupling.", "Within 0.3 eV of their top, the valence bands have maxima at a point near k = (0.4, 0, −0.52) (2 valleys), at Γ (one valley, 0.23 eV lower) and at a point near k = (0.43, 1, −0.2) (2 valleys, 0.27 eV lower). Here k is in the reciprocal axes of the conventional cell. Valleys with a barrier of under 15 meV between them count as one. Where two bands cross, the interpolation can make the crossing look like a valley.", "The sums count the calculated bands' states within 1.2 eV of the band edges, with BoltzTraP2's limit on the Fermi function's argument (fd._FD_XMAX) set to 60. For the second set, our script finds the mean squared velocity at each energy in bins of 0.005 meV, on up to eight randomly shifted k-meshes.", "BoltzTraP2 interpolated the bands from 897 k-points that symmetry leaves distinct, and misses further points near the edges by about 2 meV. The crystal's lattice planes lie up to 8.2 Å apart, so each k-point near a band edge was put on a line of 12 across the zone, at right angles to those planes. As a check, the sums were repeated with lines of half as many, and with a Fourier series that is smoother from one line to the next, each time with other random shifts. That changes the given tables of Seebeck coefficients and conductivities by 2% or less, with a coefficient's size taken as at least 86 μV/K and at most 500.", "The undoped values hang on the gap, and the coefficient above all on the assumption that electrons and holes have the same relaxation time. At 900 K they hold only for a perfect crystal, since a real one's defects can outnumber so few carriers. At 300 and 600 K so few carriers cross the gap that they aren't given."]}, "run_times": {"this_property": ["r²SCAN single point (18 atoms, 24 k-points): 10 s on 4 vCPUs (AMD EPYC).", "r²SCAN single point (18 atoms, 90 k-points): 12 s on 16 vCPUs (AMD EPYC).", "r²SCAN single point with band energies, 2 runs (18 atoms, 24 k-points): 9 s (bands at 20 k-points) and 10 s (bands at 45 k-points) on 16 vCPUs (AMD EPYC).", "r²SCAN single point with band energies (18 atoms, 24 k-points, bands at 15 k-points): 19 s on 4 vCPUs (AMD EPYC).", "r²SCAN+SOC single point with band energies, 7 runs (18 atoms, 24 k-points): from 11 s (bands at 6 k-points) to 68 s (bands at 91 k-points) on 16 vCPUs (AMD EPYC), summing to 4.9 min.", "Gaussian-process model of a hybrid's correction to the bands, 3 runs: 2 s each on 4 vCPUs (Intel Xeon), summing to 6 s.", "HSE06+SOC single point with band energies, 2 runs (18 atoms, 12 k-points, light settings): 2.0 min (bands at 12 k-points) and 2.9 min (bands at 18 k-points) on 16 vCPUs.", "r²SCAN+SOC single point with band energies, 5 runs (18 atoms, 24 k-points): from 97 s to 7.1 min (both of those: bands at 118 k-points) on 16 vCPUs (Intel Xeon), summing to 16 min.", "BoltzTraP2, band interpolation and Boltzmann transport, 3 runs (18 atoms, 12 bands): from 20 s to 21 s (both of those: 897 irreducible k-points) on 4 vCPUs (AMD EPYC), summing to 62 s.", "BoltzTraP2, band interpolation and search for valleys (18 atoms, 12 bands, 314 irreducible k-points): 4 s on 4 vCPUs (AMD EPYC).", "Together these used 7.1 vCPU-hours."]}}